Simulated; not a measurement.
{"formula": "NaDySe2", "space_group": "R-3m", "property": "effective masses", "method": {"name": "r²SCAN+rVV10 without spin–orbit coupling or phonons, as the bare bands' conductivity masses, averaged over each edge's carriers at 300 K", "program": "Our DFT code and BoltzTraP2 26.3.1", "known_error": "We have no test with 4f electrons in the core, and in our tests against HSE06 with spin–orbit coupling, r²SCAN's mean masses were 8% off for the electrons of 12 semiconductors and 13% off for the holes of nine, which were mostly too light."}, "notes": ["A carrier's mass is the harmonic mean over directions.", "The distance to the next band is the least at one k-point, among the states within 0.1 eV of the edge.", "Real 4f levels, which are left out, can lie within the gap, and then take the place of a band edge.", "Spin–orbit coupling splits a degenerate valence top, and can make the holes' density-of-states mass lighter.", "Coordinates of k are in the reciprocal axes of the conventional cell.", "The remaining notes are on the crystal's structure and ground state.", "Dy is calculated as trivalent, with its 4f electrons held in the core, so their moment and levels are left out. Its PAW file is pslibrary's, regenerated with an added f projector that was set by agreement with VASP.", "The gap in r²SCAN+rVV10 is usually too narrow, but the 4f levels that are left out, above all Pr's and Tb's, can really lie inside a wide gap, and make the real one narrower still."], "values": {"electron_mass_mₑ": 0.49, "electron_masses_by_direction_mₑ": {"in the ab plane": 0.43, "along c": 0.66}, "electron_density_of_states_mass_mₑ": 1.3, "effective_density_of_conduction_states_at_300_K_per_cm3": 3.7e+19, "conduction_bottom_at": "zone-boundary point k = (0, 0.5, 1)", "distance_to_the_next_conduction_band_eV": 2.45, "hole_mass_mₑ": 0.75, "hole_masses_by_direction_mₑ": {"in the ab plane": 0.55, "along c": 2.6}, "hole_density_of_states_mass_mₑ": 1.5, "effective_density_of_valence_states_at_300_K_per_cm3": 4.5e+19, "valence_top_at": "Γ", "distance_to_the_next_valence_band_eV": 0.0}, "structure": {"cell": {"a": 4.103, "c": 20.584}, "sites": [["Na", "3a", 0, 0, 0], ["Dy", "3b", 0, 0, 0.5], ["Se", "6c", 0, 0, 0.2442]], "relaxed_in": "r²SCAN+rVV10", "starting_structure": "a calculated one from the Materials Project"}, "ground_state": {"method": "r²SCAN+rVV10", "program": "our DFT code", "energy_above_hull_meV_per_atom": 0, "magnetic_order_without_4f_moments": "none"}, "notes_on_the_results": {"notes": ["Two bands meet at the valence top."]}, "run_times": {"this_property": ["Our DFT code, r²SCAN+rVV10 single point with band energies, 6 runs (4 atoms, 108 k-points): from 6 s (bands at 58 k-points) to 11 s (bands at 320 k-points) on 4 vCPUs (AMD EPYC), summing to 51 s.", "BoltzTraP2, band interpolation and Boltzmann transport (4 atoms, 4 bands, 768 irreducible k-points): 38 s on 4 vCPUs (AMD EPYC).", "Together these used 5.9 vCPU-minutes."]}}